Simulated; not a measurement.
{"formula": "Pd15PtSn4", "space_group": "P4/mmm", "property": "Mössbauer parameters", "of": {"nucleus": "119Sn"}, "method": {"name": "r²SCAN", "program": "dft", "known_error": "In our tests its isomer shifts missed 27 measured ones by 0.12 mm/s on average, and its splittings were typically a quarter off, and too large for tin(II)."}, "notes": ["The parameters are for atoms at rest. Velocities are for the γ ray of 23.87 keV. The splitting has the sign of eQVzz, for the excited level's tabulated quadrupole moment Q of −132 mb (Stone, IAEA, INDC(NDS)-0833, 2021). A site's number counts its element's sites in the structure's order.", "The isomer shift is against CaSnO₃ or SnO₂, from the density at the nucleus by a straight line that is fitted to the measured shifts of 27 sites. How well it ranks similar crystals hasn't been tested.", "Spin–orbit coupling is left out, which can move the gradients at and beside Pt and Sn. In our tests it moved some heavy elements' by next to nothing, and Bi's in Bi₂Se₃ by over half."], "caution": "Some of these results are doubtful; see the notes after them.", "values": {"sites": {"Sn1": {"isomer_shift_mm_per_s": 1.56, "quadrupole_splitting_mm_per_s": 0.14, "Vzz_1e21_V_per_m2": -1.64, "asymmetry": 0, "Vzz_axis": "along c"}, "Sn2": {"isomer_shift_mm_per_s": 1.7, "quadrupole_splitting_mm_per_s": 0.01}}, "mean_isomer_shift_mm_per_s": 1.63}, "structure": {"cell": {"a": 4.001, "c": 19.74}, "sites": [["Pd", "1a", 0, 0, 0], ["Pd", "2e", 0, 0.5, 0.5], ["Pd", "2g", 0, 0, 0.197], ["Pd", "2g", 0, 0, 0.3986], ["Pd", "4i", 0, 0.5, 0.0981], ["Pd", "4i", 0, 0.5, 0.2973], ["Pt", "1c", 0.5, 0.5, 0], ["Sn", "2h", 0.5, 0.5, 0.1957], ["Sn", "2h", 0.5, 0.5, 0.3987]], "relaxed_in": "r²SCAN", "starting_structure": "a calculated one from the Alexandria database"}, "ground_state": {"method": "r²SCAN", "program": "dft", "energy_above_hull_meV_per_atom": 14, "magnetic_order": "none"}, "notes_on_the_results": {"notes": ["At Sn1, a coarser mesh of k-points changes the quadrupole splitting by 0.01 mm/s.", "At Sn2, a coarser mesh of k-points changes the quadrupole splitting by 0.01 mm/s.", "So its gradient, in 10²¹ V/m², isn't given as a value: Vzz = −0.097 along c and η = 0.", "By Löwdin's projections, Sn1's valence shell holds 1.37 s and 2.51 p electrons, of which the p orbital along the axis of Vzz holds 0.85 electrons, and the two across it 0.83 each on average; Sn2's valence shell holds 1.43 s and 2.47 p electrons, of which the p orbital along the axis of Vzz holds 0.83 electrons, and the two across it 0.82 each on average. These counts move charge from anions to cations, so they compare only between sites with like neighbours, and to about 0.03 electron. In our tests an imbalance of under 0.2 electron followed the gradient poorly. In a few test crystals an s electron was worth about +3.6 mm/s of shift, and a p electron −0.4."]}, "run_times": {"this_property": ["r²SCAN single point with electric field gradients, 2 runs (20 atoms): 16 s (288 k-points) and 30 s (576 k-points) on 16 vCPUs (Intel Xeon).", "r²SCAN single point (20 atoms, 676 k-points): 93 s on 16 vCPUs (Intel Xeon).", "Together these used 37 vCPU-minutes."]}}